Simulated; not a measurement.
{"formula": "Pd4Pt3Cu2", "space_group": "C2/m", "property": "relaxed structure and formation energy", "method": {"name": "r²SCAN", "program": "dft", "known_error": "On alloys and other crystals with few anions or none in our tests, it missed measured formation enthalpies by 0.05 eV per atom and volumes by 1.5% on average. Its competing phases and elements may have used any of our builds. Put on one zero, their energies agreed within 0.13 meV per atom in nine of ten, but about one magnetic run in fifty ended in another state."}, "notes": ["A learned potential took the relaxation's first steps, and DFT finished it. No distortion of lower symmetry was looked for, except any that an order of spins or orbitals brings, so the crystal may be unstable against one.", "The values with spin–orbit coupling rest on a further run, with no atom moved. All the others leave it out.", "The hull is built from a list of measured and predicted phases of these elements, in the same method. Most of those were relaxed by a learned potential and then loosely by DFT, which in a few left the potential's cell as it was.", "In our tests the cohesive energies of 22 transition metals missed by 0.4 eV per atom on average, and a compound carries its elements' errors in proportion.", "The states at the Fermi level are averaged over about 0.1 eV.", "A label such as Pd1 counts that element's sites, in the structure's order.", "The formation energy is relative to fcc Pd (ferromagnetic in r²SCAN, unlike the real metal; the moments lower that metal by about 10 meV per Pd atom), fcc Pt and fcc Cu."], "values": {"formation_energy_eV_per_atom": -0.043, "energy_above_hull_meV_per_atom": 58, "cohesive_energy_eV_per_atom": 4.62, "band_gap_eV": 0.0, "states_at_fermi_level_per_eV_per_atom": 1.31, "unenhanced_sommerfeld_coefficient_mJ_per_K2_per_mol_of_atoms": 3.1, "density_g_per_cm3": 14.56, "volume_Å3_per_atom": 14.42, "magnetic_order": "none", "formation_energy_with_spin_orbit_eV_per_atom": -0.045, "band_gap_with_spin_orbit_eV": 0.0, "states_at_fermi_level_with_spin_orbit_per_eV_per_atom": 1.25, "dimensions_of_bonding": 3, "is_polar": false, "nearest_neighbours_Å": {"Pd–Cu": 2.6, "Pt–Pt": 2.68, "Pd–Pt": 2.71}, "neighbours": {"Pd1": "3 Cu (1 at 2.60 and 2 at 2.64 Å), 5 Pt (1 at 2.71, 2 at 2.78 and 2 at 2.84 Å) and 4 Pd (2 at 2.72 and 2 at 2.80 Å) [anticuboctahedron]", "Pd2": "5 Pt (2 at 2.71, 2 at 2.73 and 1 at 2.82 Å), 6 Pd (2 at 2.72, 2 at 2.75 and 2 at 2.80 Å) and 1 Cu at 2.72 Å [cuboctahedron]", "Pt1": "6 Pd at 2.71 Å, 2 Pt at 2.72 Å and 4 Cu at 2.74 Å [cuboctahedron]", "Pt2": "3 Pt (1 at 2.68 and 2 at 2.72 Å), 2 Cu at 2.68 Å and 7 Pd at 2.73 to 2.84 Å [anticuboctahedron]", "Cu": "4 Pd (1 at 2.60, 2 at 2.64 and 1 at 2.72 Å), 4 Pt (2 at 2.68 and 2 at 2.74 Å) and 4 Cu (2 at 2.72 and 2 at 2.80 Å) [anticuboctahedron]"}, "lowest_mixture_of_other_formulas": [{"formula": "Pd2PtCu", "space_group": "Cmmm", "share_of_atoms": 0.444, "formation_energy_eV_per_atom": -0.102, "structure_is_from": "Alexandria"}, {"formula": "PdPt2Cu", "space_group": "Imma", "share_of_atoms": 0.333, "formation_energy_eV_per_atom": -0.122, "structure_is_by_analogy": true}, {"formula": "Pd5Pt2Cu", "space_group": "Immm", "share_of_atoms": 0.222, "formation_energy_eV_per_atom": -0.067, "structure_is_by_analogy": true}], "energy_above_that_mixture_meV_per_atom": 58}, "structure": {"cell": {"a": 13.57, "b": 2.716, "c": 9.34, "beta": 131.06}, "sites": [["Pd", "4i", 0.0487, 0, 0.7612], ["Pd", "4i", 0.333, 0, 0.6693], ["Pt", "2a", 0, 0, 0], ["Pt", "4i", 0.372, 0, 0.408], ["Cu", "4i", 0.2932, 0, 0.9189]], "relaxed_in": "r²SCAN", "before_relaxation": {"source": "a calculated one from the Alexandria database", "space_group": "C2/m", "cell": {"a": 13.72, "b": 2.743, "c": 9.416, "beta": 130.87}, "sites": [["Pd", "4i", 0.0472, 0, 0.759], ["Pd", "4i", 0.3329, 0, 0.6694], ["Pt", "2a", 0, 0, 0], ["Pt", "4i", 0.3718, 0, 0.4075], ["Cu", "4i", 0.2933, 0, 0.92]]}}, "notes_on_the_results": {"notes": ["Another structure of this formula, one from Alexandria in space group C2/m too but with its atoms arranged differently, lies 44 meV per atom below the crystal. That structure has a formation energy of −0.087 eV per atom and 14.3 Å³ per atom, and is listed with 9 atoms in its primitive cell. On its own mesh of k-points, that structure's gap is zero in r²SCAN.", "No lower state came from starting with parallel or opposed spins."]}, "run_times": {"relaxation_and_ground_state": ["The learned potential PET-MAD, first guess at the structure, which DFT may not use (9 atoms): 13 s on 4 vCPUs (AMD EPYC).", "r²SCAN single point, 5 runs (9 atoms): from 19 s (300 k-points, light settings) to 29 s (81 k-points, spin-polarised) on 4 vCPUs (Intel Xeon), summing to 1.9 min.", "r²SCAN single point, 17 runs: from 11 s (9 atoms, 300 k-points, spin-polarised, light settings) to 52 s (18 atoms, 160 k-points, spin-polarised, light settings) on 16 vCPUs (Intel Xeon), summing to 7.2 min.", "r²SCAN relaxation, 2 runs (9 atoms): 17 s (300 k-points, 5 steps) and 36 s (756 k-points, 4 steps) on 16 vCPUs (Intel Xeon).", "r²SCAN single point with band energies (9 atoms, 375 k-points, bands at 482 k-points): 22 s on 16 vCPUs (Intel Xeon).", "r²SCAN single point with density of states (9 atoms, 135 k-points, 1,080-point k-mesh for the density of states): 13 s on 16 vCPUs (Intel Xeon).", "r²SCAN+SOC single point with density of states (9 atoms, 135 k-points, 1,080-point k-mesh for the density of states): 58 s on 16 vCPUs (Intel Xeon).", "Together these used 2.7 vCPU-hours."]}}